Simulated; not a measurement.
{"formula": "Pb4Eu3BiO14", "space_group": "R-3m", "property": "magnetic ground state among collinear orders", "method": {"name": "r²SCAN", "program": "dft", "known_error": "On compounds whose moments are Eu's in our tests, it told rightly whether a magnet has a net moment or is an antiferromagnet in 40 of 65, gave a net moment to 25 of the 51 antiferromagnets, and gave moments to all 6 that have no magnetic order. Its competing phases and elements may have used any of our builds. Put on one zero, their energies agreed within 0.13 meV per atom in nine of ten, but about one magnetic run in fifty ended in another state."}, "notes": ["The moments are spins alone, and a site's is that within a sphere whose radius is about 0.4 of its atom's shortest bond.", "A label such as O1 counts that element's sites, in the structure's order.", "The values with spin–orbit coupling rest on a further run, with no atom moved and the spins started along c. All the others leave it out.", "r²SCAN puts Eu's filled 4f levels too high, which narrows the gap of a compound of divalent Eu or closes it, and its volume can be 5% too small. It also binds trivalent Eu too weakly, by about 0.6 eV for each Eu atom beyond its usual error, in our test against measurement.", "Beside the open 4f shell of trivalent Ce, Eu or Yb, the gap in r²SCAN usually opens at the 4f levels, and was 4 to 8 times too narrow in our tests on five oxides."], "caution": "Some of these results are doubtful; see the notes after them.", "values": {"magnetic_order": "ferromagnetic", "kind_of_order_is_decided_in_this_method": false, "net_moment_μB_per_formula_unit": 18.0, "magnetisation_T": 0.66, "site_moments_μB": {"Eu": 6.01, "O1": -0.12, "O3": -0.04}, "with_spin_orbit": {"sizes_of_spin_moments_μB": {"Eu": 5.98}, "net_spin_moment_μB_per_formula_unit": 17.93}, "without_it_on_the_same_k_points": {"sizes_of_spin_moments_μB": {"Eu": 6.01}, "net_spin_moment_μB_per_formula_unit": 18.0}, "list_of_orders": [{"order": "parallel spins", "energy_meV_per_magnetic_atom": 0}, {"order": "spins opposed in none of the Eu–Eu pairs at 3.82 Å and half at 6.62 Å", "energy_meV_per_magnetic_atom": 0.1}, {"order": "spins opposed in 2/3 of the Eu–Eu pairs at 3.82 Å and half at 6.62 Å", "energy_meV_per_magnetic_atom": 4.5}, {"order": "spins opposed in 2/3 of the Eu–Eu pairs at 3.82 Å and 1/3 at 6.62 Å", "energy_meV_per_magnetic_atom": 4.6}]}, "structure": {"cell": {"a": 7.647, "c": 18.719}, "sites": [["Pb", "3a", 0, 0, 0], ["Pb", "9d", 0.5, 0, 0.5], ["Eu", "9e", 0.5, 0, 0], ["Bi", "3b", 0, 0, 0.5], ["O", "6c", 0, 0, 0.3729], ["O", "18h", 0.145, 0.855, 0.1983], ["O", "18h", 0.1461, 0.8539, 0.948]], "relaxed_in": "r²SCAN", "starting_structure": "a guess, made by putting other elements into another crystal's structure, and relaxing or resizing it with learned potentials"}, "ground_state": {"method": "r²SCAN", "program": "dft", "energy_above_hull_meV_per_atom": 3}, "notes_on_the_results": {"notes": ["By their coarse meshes of k-points, the list's energies can be several meV off.", "Its Eu has a moment of about 6 μB, which marks it as trivalent, or nearly so. The real trivalent ion has no moment in its ground state, since its orbital moment, which is left out here, cancels its spin. r²SCAN also puts its one empty majority-spin 4f level at or just above the Fermi level, which closes any real gap or makes it far too narrow.", "The magnetic order is undecided, since the lowest states are too close to rank with confidence. One of them has opposed spins and no net moment, and the values are for another.", "This is the lowest state found from six collinear starts. The list's distances and energies, per Eu, are from rougher runs with fewer k-points, on the structure relaxed from parallel spins. With the full k-points, and relaxed only where that promised a gain, the best other state lies 0.1 meV per Eu higher. The gap depends on the order: in r²SCAN and on the same k-points, another state, with opposed spins and no net moment, has a gap that is 0.21 eV wider. The list leaves out further states, from +4.9 up."]}}